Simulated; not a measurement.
{"formula": "Ti3TeI4Br3", "space_group": "P3m1", "property": "effective masses", "method": {"name": "r²SCAN+U+rVV10 without spin–orbit coupling or phonons, as the bare bands' conductivity masses, averaged over each edge's carriers at 300 K", "program": "The DFT code and BoltzTraP2 26.3.1"}, "notes": ["A carrier's mass is the harmonic mean over directions.", "The distance to the next band is the least at one k-point, among the states within 0.1 eV of the edge.", "The masses are averaged over magnetic domains.", "Spin–orbit coupling on its heavy atoms can change the masses markedly.", "The moments are held in their order, which a real crystal may have lost at 300 K. Another order, even of nearly the same energy, can halve or double a heavy mass.", "These masses can depend strongly on the U, and with the same U two codes differed by a quarter in one of our tests. Real carriers in such a crystal may hop as small polarons, which are left out.", "The remaining notes are on the crystal's structure and ground state.", "In our tests on five chlorides and bromides, the gap in r²SCAN with a U was up to 1.5 eV too narrow.", "r²SCAN+U+rVV10 can choose the wrong magnetic order, or give one to a crystal that really has none.", "A U can give moments to a compound with one d electron that really has none, as it does the metal SrVO₃, and VO₂, whose ions really pair."], "caution": "Some of these results are doubtful; see the notes after them.", "values": {"electron_mass_mₑ": 8.5, "electron_masses_by_direction_mₑ": {"in the ab plane": 6.3, "along c": 28}, "electron_density_of_states_mass_mₑ": 5.3, "effective_density_of_conduction_states_at_300_K_per_cm3": 3.1e+20, "distance_to_the_next_conduction_band_of_its_spin_eV": 0.02, "hole_mass_mₑ": 3.0, "hole_masses_by_direction_mₑ": {"in the ab plane": 2.1, "along c": 19}, "hole_density_of_states_mass_mₑ": 4.2, "effective_density_of_valence_states_at_300_K_per_cm3": 2.2e+20, "distance_to_the_next_valence_band_of_its_spin_eV": 0.07}, "structure": {"cell": {"a": 7.917, "c": 6.543}, "sites": [["Ti", "3d", 0.1662, 0.8338, 0], ["Te", "1a", 0, 0, 0.2413], ["I", "1b", "1/3", "2/3", 0.7234], ["I", "3d", 0.8337, 0.1663, 0.7466], ["Br", "3d", 0.4887, 0.5113, 0.2126]], "relaxed_in": "r²SCAN+U+rVV10 (U = 1.4 eV on Ti)", "starting_structure": "a calculated one, made by putting other elements into a structure from the Materials Project or the Crystallography Open Database and relaxing it with the learned potential PET-OMat"}, "ground_state": {"method": "r²SCAN+U+rVV10", "program": "dft", "energy_above_hull_meV_per_atom": 26, "magnetic_order": "antiferromagnetic"}, "notes_on_the_results": {"notes": ["The magnetic cell is twice as large as the crystal's primitive cell. That folds the bands, so the next band can be the same one, brought from another wavevector."], "on_the_method": {"known_error": "We have no test on magnets or on bands as narrow as its electrons' and holes', whose masses depend strongly on the functional and the U, and whose real carriers often hop as small polarons."}}, "run_times": {"this_property": ["r²SCAN+U+rVV10 single point with band energies, 6 runs (22 atoms, 72 k-points, spin-polarised): from 2.8 min (bands at 1 k-point) to 18 min (bands at 320 k-points) on 16 vCPUs (Intel Xeon), summing to 48 min.", "BoltzTraP2, band interpolation and Boltzmann transport (22 atoms, 22 bands, 479 irreducible k-points): 10 s on 4 vCPUs (AMD EPYC).", "Together these used 13 vCPU-hours."]}}